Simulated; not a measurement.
{"formula": "C16H16CdO10S", "space_group": "C2", "property": "orbital make-up of the electronic states", "method": {"name": "r²SCAN+rVV10, with Löwdin's projections of the states", "program": "our DFT code", "known_error": "In our tests on 61 crystals, our DFT code and VASP agreed within 0.05 eV on a centre and 1 point on a share nine times in ten, but another choice of orbitals often changes a share by 10 to 60% of itself, and typically moves a centre by 0.1 eV, or by 0.3 for an early metal's d and 0.7 for a metal's p."}, "notes": ["Our DFT code projects the states on free atoms' orbitals, made orthogonal by Löwdin's method, and our own script averages over energy, so counts and shares are approximate.", "A shell's centre is the mean energy of the middle 80% of its filled states, over all its element's atoms, and its marks are the means around their 10% and 90% points. Its count includes its share of the bonds, so a formally empty shell has one too.", "In our tests against measurement (in arXiv:1505.05245 and arXiv:2007.11150), r²SCAN put the d states of Zn and Cd 1.6 to 3.2 eV too high.", "Energies are from the valence-band top, and states are counted down to −12 eV, or −17 for Cd 4d. A shell may have gaps between its marks, so its centre is a mean and needn't be a level. Weight in a distant band can pull a mark far out, and the centre too.", "The shares of the highest filled and the lowest empty state are means over any states that are degenerate with them. Those within 0.3 eV can differ, since a flatter band nearby can outweigh that state.", "The rest of the states lies in shells that aren't named, such as most elements' outer s, or in no orbital, as between the atoms. Most metals' empty p shells aren't projected on, so their neighbours' counts and shares take in part of that weight.", "The remaining notes are on the crystal's structure and ground state.", "The gap in r²SCAN+rVV10 is typically 20 to 30% too narrow, by our tests."], "caution": "Some of these results are doubtful; see the notes after them.", "structure": {"cell": {"a": 11.916, "b": 5.271, "c": 14.355, "beta": 111.28}, "sites": [["Cd", "2a", 0, -0.0322, 0], ["H", "4c", 0.0182, 0.5575, 0.8891], ["H", "4c", 0.0594, 0.593, 0.3642], ["H", "4c", 0.0604, 0.2828, 0.7586], ["H", "4c", 0.1528, 0.6731, 0.9273], ["H", "4c", 0.1275, 0.9809, 0.3099], ["H", "4c", 0.1662, 0.922, 0.7832], ["H", "4c", 0.2121, 0.106, 0.8942], ["H", "4c", 0.25, 0.791, 0.5644], ["C", "4c", 0.0355, 0.5706, 0.6484], ["C", "4c", 0.0887, 0.7137, 0.5942], ["C", "4c", 0.1034, 0.3941, 0.7177], ["C", "4c", 0.1676, 0.3091, 0.1079], ["C", "4c", 0.2101, 0.6825, 0.6085], ["C", "4c", 0.2248, 0.3619, 0.7315], ["C", "4c", 0.2218, 1.0086, 0.322], ["C", "4c", 0.2437, 0.0139, 0.8398], ["O", "4c", 0.0655, 0.2975, 0.1151], ["O", "4c", 0.0666, 0.7128, 0.9105], ["O", "4c", 0.0809, 0.0595, 0.4639], ["O", "4c", 0.2003, 0.1497, 0.057], ["O", "4c", 0.2013, 0.6906, 0.2043], ["S", "2b", 0, 0.922, 0.5]], "relaxed_in": "r²SCAN+rVV10", "starting_structure": "a measured one from the Crystallography Open Database"}, "values": {"filled_shells": {"Cd 4d": {"electrons_per_atom": 10.0, "centre_eV": -7.07, "lower_mark_eV": -7.9, "upper_mark_eV": -5.0}, "H 1s": {"electrons_per_atom": 0.6, "centre_eV": -6.13, "lower_mark_eV": -9.5, "upper_mark_eV": -2.9}, "C 2p": {"electrons_per_atom": 2.7, "centre_eV": -5.06, "lower_mark_eV": -9.5, "upper_mark_eV": -1.0}, "O 2p": {"electrons_per_atom": 4.7, "centre_eV": -4.11, "lower_mark_eV": -8.3, "upper_mark_eV": -1.6}, "S 3p": {"electrons_per_atom": 1.7, "centre_eV": -6.93, "lower_mark_eV": -10.5, "upper_mark_eV": -4.3}}, "shares_within_0.3_eV_of_the_valence_band_top_percent": {"C 2p": 70, "O 2p": 26, "H 1s": 2, "the rest": 1}, "shares_within_0.3_eV_of_the_conduction_band_bottom_percent": {"C 2p": 78, "O 2p": 6, "S 3p": 3, "H 1s": 2, "the rest": 10}, "shares_of_the_highest_filled_state_percent": {"C 2p": 73, "O 2p": 24, "H 1s": 2, "the rest": 1}, "shares_of_the_lowest_empty_state_percent": {"C 2p": 76, "O 2p": 7, "S 3p": 5, "H 1s": 2, "the rest": 11}}, "ground_state": {"method": "r²SCAN+rVV10", "program": "our DFT code", "energy_above_hull_meV_per_atom": 216, "magnetic_order": "none"}, "notes_on_the_results": {"notes": ["What a shell has below the lowest energy that is counted, as in the 2s bands of N, O and F, is left out, so its count can be short. That limit may run through a band here, so the marks and centres of S 3p may depend on it.", "The remaining notes are on the crystal's structure and ground state.", "Its volume ends 5% smaller than in the measured structure from which it began. The calculation leaves out thermal and zero-point expansion."]}, "run_times": {"this_property": ["Our DFT code, r²SCAN+rVV10 single point with density of states (44 atoms, 6×6×6 k-mesh, 12×12×12 k-mesh for the density of states): 5.0 min on 16 vCPUs (AMD EPYC)."]}}